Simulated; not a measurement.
{"formula": "LaMgSi2", "space_group": "I4_1/amd", "property": "phonon-limited electrical resistivity", "method": {"name": "Harmonic phonons and their coupling to the electrons by linear response in r²SCAN, without spin–orbit coupling, and then the Boltzmann equation, whose result our own script scales to the converged plasma energy", "program": "dft", "known_error": "In our tests it gave 0.35 to 1.6 times the measured resistivities of 37 compounds, and typically 0.85 times."}, "notes": ["The mesh of phonons stands for a supercell 13 Å wide. The electrons' smearing of 0.4 eV, with which the phonons were calculated, can hide a weak charge-density wave. For the sums over the Fermi surface, the phonons and their coupling were interpolated onto a much denser mesh.", "The resistivity that is given without an axis is the inverse of the conductivity's mean over directions, the mean free path is a mean too, and the plasma energy a root mean square.", "In our tests on 20 superconductors, λ in r²SCAN was typically 1.5 times the value inferred from experiment."], "caution": "Some of these results are doubtful; see the notes after them.", "structure": {"origin_choice": 2, "cell": {"a": 4.331, "c": 36.938}, "sites": [["La", "8e", 0, 0.25, 0.2982], ["Mg", "8e", 0, 0.25, 0.125], ["Si", "8e", 0, 0.25, 0.7641], ["Si", "8e", 0, 0.25, 0.8271]], "relaxed_in": "r²SCAN", "starting_structure": "a calculated one from the Materials Project"}, "values": {"resistivity_300K_microohm_cm": 28, "resistivity_by_axis_300K_microohm_cm": {"a": 23, "c": 56}, "resistivity_rise_300K_percent_per_K": 0.38, "resistivity_77K_microohm_cm": 3.6, "resistivity_of_8nm_wire_along_best_of_three_axes_300K_microohm_cm": 45, "current_weighted_mean_free_path_300K_nm": 12, "drude_lifetime_300K_fs": 18, "electronic_thermal_conductivity_by_wiedemann_franz_300K_W_per_m_K": 26, "plasma_energy_eV": 3.1, "plasma_energy_by_axis_eV": {"a": 3.5, "c": 2.1}, "root_mean_square_fermi_speed_1e6_m_per_s": 0.63, "states_of_both_spins_at_fermi_level_per_eV_per_atom": 0.2, "electron_phonon_coupling_lambda": 0.25, "transport_electron_phonon_coupling": 0.25, "phonon_energy_below_which_half_of_the_transport_coupling_lies_meV": 21, "phonon_energy_below_which_half_of_the_resistivity_at_77K_lies_meV": 18}, "ground_state": {"method": "r²SCAN", "program": "dft", "energy_above_hull_meV_per_atom": 0, "magnetic_order": "none"}, "notes_on_the_results": {"notes": ["The density of states is averaged over much less than 0.1 eV, and a mean over that range differs from it.", "In μΩ cm, the resistivity is 1207 times the transport coupling, λ_tr, over the square of the plasma energy in eV, times 0.93 for how fully 300 K excites the phonons, and times 0.99 for the rest: the current favours the states that scatter least, and the bands change within kT of the Fermi level. The rise with temperature and the value at 77 K are by Ziman's formula, which at 77 K lay 10 to 80% above the full Boltzmann equation in our tests.", "The wire is a square one along a, the best of three directions at right angles, whose walls scatter every electron diffusely. Wires in other directions may differ: in our two tests on cubic metals, they gave up to 7% more in NiAl, and about twice as much in ReO₃.", "The mean free path isn't scaled to the converged plasma energy, and its convergence with the mesh for the Fermi surface wasn't checked. With an eighth of the points on the mesh for the Fermi surface, the resistivity comes out 1% lower, and the wire's differs by 1%. The full mesh's density of states is within 3% of the converged one. The phonons' own mesh wasn't refined. The phonons were calculated directly at none of the wavevectors that would double the primitive cell, so an instability there could be missed."]}, "run_times": {"this_property": ["r²SCAN single point, 2 runs (16 atoms): 9 s (49 k-points) and 21 s (256 k-points) on 4 vCPUs (Intel Xeon).", "r²SCAN relaxation (16 atoms, 121 k-points, 2 steps): 10 s on 16 vCPUs (Intel Xeon).", "r²SCAN DFPT electron–phonon coupling with its ground state, Boltzmann resistivity and Eliashberg equations (16 atoms, 243 k-points, 9-point q-mesh, 4,608-point fine k- and q-mesh): 53 min on 60 vCPUs (Intel Xeon).", "Together these used 53 vCPU-hours."]}}